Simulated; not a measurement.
{"formula": "Ca2InF7", "space_group": "P2_1/c", "property": "band gap", "method": {"name": "HSE06, without phonons or spin–orbit coupling, but for the values that name the coupling", "program": "dft"}, "notes": ["HSE06's band edges were sought on its k-mesh, at points where the ground state's bands lie at or near their edges, and where its own levels pointed to a narrower gap. So a place that symmetry doesn't fix is usually taken from those bands, and is only rough.", "Coordinates of k are in the reciprocal axes of the conventional cell."], "structure": {"cell": {"a": 5.29, "b": 11.753, "c": 7.967, "beta": 90.66}, "sites": [["Ca", "4e", 0.2295, 0.0625, 0.3252], ["Ca", "4e", 0.2292, 0.722, 0.4439], ["In", "4e", 0.2803, 0.1258, 0.7882], ["F", "4e", 0.0017, 0.2419, 0.3096], ["F", "4e", 0.0057, 0.1036, 0.5821], ["F", "4e", 0.1846, 0.5453, 0.2936], ["F", "4e", 0.2085, 0.1461, 0.0443], ["F", "4e", 0.3504, 0.5729, 0.6246], ["F", "4e", 0.5, 0.2224, 0.2952], ["F", "4e", 0.4977, 0.1028, 0.5686]], "relaxed_in": "r²SCAN", "starting_structure": "a guess, made by putting other elements into another crystal's structure, and relaxing or resizing it with learned potentials"}, "values": {"band_gap_eV": 7.57, "gap_type": "indirect, but nearly direct", "valence_top_at": "near k = (0.25, 0, 0.2)", "conduction_bottom_at": "Γ", "least_direct_gap_eV": 7.59, "least_direct_gap_at": "Γ", "band_gap_with_spin_orbit_eV": 7.57}, "ground_state": {"method": "r²SCAN", "program": "dft", "energy_above_hull_meV_per_atom": 3, "band_gap_eV": 6.14, "magnetic_order": "none"}, "notes_on_the_results": {"notes": ["Spin–orbit coupling doesn't change the gap in r²SCAN on this structure, and so is taken not to change HSE06's."], "on_the_method": {"known_error": "In our tests on 19 halides to which it gave over 6 eV, HSE06 was 2 eV narrower than the measured gap on average."}}, "run_times": {"this_property": ["HSE06 single point with band energies (40 atoms, 12 k-points, bands at 5 k-points): 35 s on 16 vCPUs (AMD EPYC).", "r²SCAN+SOC single point with band energies (40 atoms, 24 k-points, with a search for the band edges over many further k-points): 46 s on 16 vCPUs (AMD EPYC).", "Together these used 22 vCPU-minutes.", "Of these, the runs added for a study of the band edges with spin–orbit coupling (methods run: r²SCAN+SOC) used 12 vCPU-minutes.", "A calculation may also rest on runs that weren't added for it."]}}